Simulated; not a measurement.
{"formula": "Ba2Ir3PtSb4", "space_group": "P-4m2", "property": "optical response and colour of a metal", "method": {"name": "r²SCAN", "program": "dft", "known_error": "In our tests on 21 metals, its reflectance near 633 nm missed the measured one by 4 percentage points in the median, but by 19 to 28 in copper, TiN and AuAl₂, and in an earlier test by 38 in VN."}, "notes": ["The spectrum is that of independent particles, without local fields or spin–orbit coupling. The free electrons' damping isn't calculated, but taken as 0.1 eV. The transitions between bands are smeared by 0.1 eV, and their lifetimes, which would smooth peaks and dips, are left out.", "A reflectance is a flat surface's at normal incidence, and the colour is that of its mirror reflection in daylight. They and ε are means over polarisations. The film is free-standing and has that mean ε, and the sunlight is AM1.5G. The sphere is far smaller than the wavelength, and a value for a range is a mean over photon energy.", "The lowest plasmon is taken as the first energy at which ε₁ rises through zero with an ε₂ under 2, or under 5 if that zero is sharp. The strongest peak of energy loss can lie far higher. Over 8 eV ε₁ often grazes zero, so the plasmon can be many eV wide, and another zero could have counted. Its energy hasn't been tested against measurement."], "values": {"unscreened_plasma_energy_of_free_electrons_eV": 3.93, "least_unscreened_plasma_energy_over_polarisations_eV": 2.26, "polarisation_of_plasmon_and_onset": "across c", "lowest_plasmon_eV": 12.87, "interband_onset_eV": null, "reflectance_percent": {"450 nm": 36, "550 nm": 42, "633 nm": 46, "650 nm": 49}, "permittivity_at_633_nm": {"ε1": -2.1, "ε2": 9.3}, "interband_ε2": {"0.5 eV": 44, "0.75 eV": 46, "1 eV": 29, "1.25 eV": 23, "1.5 eV": 16, "2 eV": 9.0, "3 eV": 7.0, "5 eV": 7.9}, "plasmonic_quality_−ε1/ε2_at_633_nm": 0.23, "colour_CIELAB": {"L*": 71, "a*": -1, "b*": 7, "C*": 7}, "sunlight_absorbed_by_an_opaque_piece_percent": 45, "daylight_through_a_10_nm_film_percent": 42, "width_of_hyperbolic_range_eV": 0.0, "absorption_of_a_small_sphere_in_water_um2_per_um3": {"400 to 700 nm": 25, "700 to 1350 nm": 7.4}, "mean_interband_ε2_from_800_to_2500_nm": 31}, "structure": {"cell": {"a": 4.746, "c": 10.415}, "sites": [["Ba", "2g", 0, 0.5, 0.2502], ["Ir", "1a", 0, 0, 0], ["Ir", "2g", 0, 0.5, 0.6168], ["Pt", "1b", 0.5, 0.5, 0], ["Sb", "1c", 0.5, 0.5, 0.5], ["Sb", "1d", 0, 0, 0.5], ["Sb", "2g", 0, 0.5, 0.8741]], "relaxed_in": "r²SCAN", "starting_structure": "a calculated one from the Alexandria database"}, "ground_state": {"method": "r²SCAN", "program": "dft", "energy_above_hull_meV_per_atom": 58, "magnetic_order": "none"}, "notes_on_the_results": {"notes": ["The free electrons' plasma energy is 3.93 eV (4.5 across c and 2.3 along c). The plasmon is given for light polarised across c, where the crystal conducts best. That polarisation's ε₁ first rises through zero at 2.01 eV, but with an ε₂ of 8.7 that is too damped to count as a plasmon. The lowest zero that is sharp, or has little loss, is the plasmon at 12.87 eV.", "Up to 8 eV, the mean ε₂ of the transitions between bands has a local peak of 11 at 5.8 eV. For light polarised across c, the ε₂ of the transitions between bands is already over 1 at 0.3 eV, the lowest energy that is looked at, so no onset is given. A clear window, in which it stays under 1 just above the plasmon, is looked for only where the plasmon lies under 5 eV.", "At 633 nm, by axis, ε is −0.89 + 8.6i across c and −4.6 + 11i along c. Depending on the polarisation, it reflects 42% across c and 54% along c, a contrast of 12 points.", "The absorption of a small sphere of it in water has no strong, clear peak between 0.5 and 5 eV. The sphere's plasmon needs ε₁ near −3.5 and a small ε₂.", "From 6.01 eV to 7.56 eV, ε₁ is negative for one polarisation and positive for another, and that is the widest of several such stretches. But to count as hyperbolic it has to be larger in size than ε₂ in both, and no such range is 0.05 eV wide. Within that stretch it comes nearest at 6.48 eV, where ε is −1.7 + 7.7i across c and 1.4 + 6.3i along c."]}, "run_times": {"this_property": ["r²SCAN single point with independent-particle optics (10 atoms, 294 k-points, 147-point k-mesh for the optics, 174 bands, k·p interpolation between the k-points): 3.1 min on 4 vCPUs (Intel Xeon)."]}}